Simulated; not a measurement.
{"formula": "Ba2ZnMoO6", "space_group": "Fm-3m", "property": "Seebeck coefficient against doping and temperature", "of": {"carriers": "electrons"}, "method": {"name": "Boltzmann equation at a constant relaxation time, on HSE06's bands with spin–orbit coupling, as our own script fitted them to its levels and r²SCAN's", "program": "The DFT code and BoltzTraP2 26.3.1"}, "notes": ["BoltzTraP2 interpolated the bands from 188 k-points that symmetry leaves distinct, and misses further points near the edges by about 3 meV.", "Each mass is that of one parabolic band with as many electrons and the same conductivity or Seebeck coefficient.", "While one sign of carrier conducts, the coefficient depends on how the relaxation time changes with energy, and not on its length. The second set of values has scattering in proportion to the density of states, which in doped crystals missed measurements by more, nearly always falling short, and sometimes had the wrong sign.", "Doping only moves the Fermi level in the static crystal's bands, which is crude at 10²¹ per cm³. Phonon drag and polarons are left out, and whether the crystal can be so doped or so heated isn't calculated.", "The remaining notes are on the crystal's structure and ground state.", "The gap in r²SCAN is typically 20 to 30% too narrow, by our tests."], "caution": "Some of these results are doubtful; see the notes after them.", "structure": {"cell": {"a": 8.111}, "sites": [["Ba", "8c", 0.25, 0.25, 0.25], ["Zn", "4a", 0, 0, 0], ["Mo", "4b", 0.5, 0.5, 0.5], ["O", "24e", 0.2626, 0, 0]], "relaxed_in": "r²SCAN", "starting_structure": "a calculated one from the Materials Cloud three-dimensional crystals database, as copied in the data set Massive Atomic Diversity"}, "values": {"net_doping_per_cm3": [1e+18, 1e+19, 1e+20, 1e+21], "seebeck_coefficient_microvolt_per_K": {"300 K": [-644, -446, -253, -93], "600 K": [-734, -536, -339, -154], "900 K": [-780, -581, -384, -191]}, "seebeck_coefficient_with_scattering_by_density_of_states_microvolt_per_K": {"300 K": [-590, -392, -203, -56], "600 K": [-678, -480, -284, -103], "900 K": [-726, -527, -330, -138]}, "conductivity_over_relaxation_time_1e18_per_ohm_m_s": {"300 K": [0.019, 0.19, 1.8, 17], "600 K": [0.017, 0.17, 1.7, 15], "900 K": [0.014, 0.14, 1.4, 13]}, "fermi_level_above_the_conduction_band_bottom_eV": {"300 K": [-0.13, -0.07, 0.0, 0.1], "600 K": [-0.32, -0.2, -0.08, 0.08], "900 K": [-0.53, -0.35, -0.17, 0.03]}, "conductivity_mass_in_electron_masses": {"300 K": [1.5, 1.5, 1.5, 1.7], "600 K": [1.7, 1.7, 1.7, 1.8], "900 K": [2.0, 2.0, 2.0, 2.2]}, "seebeck_mass_in_electron_masses": {"300 K": [3.2, 3.2, 3.2, 3.3], "600 K": [3.2, 3.2, 3.2, 3.2], "900 K": [3.1, 3.1, 3.0, 3.0]}, "highest_power_factor_over_relaxation_time_1e10_W_per_m_K2_s": {"300 K": 16, "600 K": 37, "900 K": 46}, "doping_at_that_power_factor_per_cm3": {"300 K": 5e+20, "600 K": 9e+20, "900 K": 1e+21}, "seebeck_coefficient_at_that_power_factor_microvolt_per_K": {"300 K": -136, "600 K": -160, "900 K": -191}, "gap_of_these_bands_eV": 3.61}, "ground_state": {"method": "r²SCAN", "program": "dft", "energy_above_hull_meV_per_atom": 0, "magnetic_order": "none"}, "notes_on_the_results": {"notes": ["The bands are r²SCAN's, corrected by a fit to HSE06's own levels at 52 k-points. Near the edges the fit misses a point that is left out of it by about 3 meV, on average.", "The bands have a gap of 3.61 eV, against a gap of 2.56 eV in r²SCAN with spin–orbit coupling.", "Within 0.3 eV of their bottom, the conduction bands have minima at X (3 valleys). Valleys with a barrier of under 15 meV between them count as one.", "The highest power factor is sought among the dopings of 10¹⁷ to 10²¹ per cm³ that give the coefficient the carriers' own sign, and leave the Fermi level within 0.5 eV of the gap. At 900 K it is still rising at one of those limits."], "on_the_method": {"known_error": "In our only tests with gaps over 1 eV in r²SCAN, on three oxides and TiCoSb, whose gaps reach 2.2 eV, it fell short of all 14 measured coefficients, typically by a third."}}, "run_times": {"this_property": ["r²SCAN+SOC single point with band energies, 3 runs (10 atoms, 4×4×4 k-mesh): from 12 s (bands at 4 k-points) to 19 s (bands at 20 k-points) on 4 vCPUs (AMD EPYC), summing to 48 s.", "r²SCAN+SOC single point with band energies, 3 runs (10 atoms, 4×4×4 k-mesh): from 9 s (bands at 34 k-points) to 18 s (bands at 59 k-points) on 16 vCPUs, summing to 44 s.", "Gaussian-process model of a hybrid's correction to the bands, 3 runs: 1 to 3 s each on 4 vCPUs (Intel Xeon), summing to 6 s.", "HSE06+SOC single point with band energies, 2 runs (10 atoms, 3×3×3 k-mesh, light settings): 47 s (bands at 20 k-points) and 79 s (bands at 28 k-points) on 16 vCPUs (AMD EPYC).", "BoltzTraP2, band interpolation and Boltzmann transport (10 atoms, 12 bands, 188 irreducible k-points): 8 s on 4 vCPUs (Intel Xeon).", "BoltzTraP2, band interpolation and search for valleys (10 atoms, 12 bands, 188 irreducible k-points): 3 s on 4 vCPUs (Intel Xeon).", "Together these used 50 vCPU-minutes."]}}